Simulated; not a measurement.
{"formula": "La3MoO7", "space_group": "P2_12_12_1", "property": "infrared spectrum", "method": {"name": "r²SCAN+U (U = 2.7 eV on Mo), from the harmonic vibrations at Γ and the Born charges, with those charges from Berry phases, and with the electronic permittivity in HSE06", "program": "dft", "known_error": "In our tests of r²SCAN on 200 measured infrared and Raman lines of 41 crystals, half of the frequencies were within 1.6% and nine in ten within 7%, soft ones worst, but no intensity was compared with a measurement; none of those tests was on a magnet."}, "notes": ["In our tests HSE06's electronic permittivity was 5% below the measured one in MnO, and 7 to 25% below PBEsol+U's in four oxides.", "By symmetry, the optical modes are 33A, seen in Raman spectra alone; and 32B1 + 32B2 + 32B3, seen in both Raman and infrared spectra.", "Only a few kinds of bond are examined in naming a mode's motion, so it may also stretch others.", "The lines are at their harmonic, transverse frequencies. Stability away from Γ wasn't calculated. Intensities are areas, averaged over directions and for a mole of the formula as it's written. A relative one has the largest as 100, and is null where symmetry forbids the line. Brackets give the direction of the field that is absorbed. Only the main shares of the kinetic energy are given.", "The remaining notes are on the crystal's structure and ground state.", "The gap in r²SCAN+U may be too narrow, but a U on Mo or W can also open a gap in a crystal that is really a metal.", "r²SCAN+U can choose the wrong magnetic order, or give one to a crystal that really has none.", "A U can give moments to a compound with one d electron that really has none, as it does the metal SrVO₃, and VO₂, whose ions really pair."], "caution": "Some of these results are doubtful; see the notes after them.", "structure": {"cell": {"a": 7.653, "b": 7.739, "c": 11.097}, "sites": [["La", "4a", 0.0293, 0.0093, 0.2462], ["La", "4a", 0.1918, 0.2537, 0.5198], ["La", "4a", 0.2014, 0.2446, 0.9655], ["Mo", "4a", 0.0028, 0.499, 0.7499], ["O", "4a", 0.0103, 0.7618, 0.3813], ["O", "4a", 0.0392, 0.7479, 0.118], ["O", "4a", 0.0757, 0.2555, 0.742], ["O", "4a", 0.1277, 0.5532, 0.6112], ["O", "4a", 0.1747, 0.9652, 0.6291], ["O", "4a", 0.1927, 0.5313, 0.8692], ["O", "4a", 0.2113, 0.9625, 0.8709]], "relaxed_in": "r²SCAN+U (U = 2.7 eV on Mo)", "starting_structure": "a calculated one from the Materials Project"}, "values": {"infrared_active_lines": 96, "strongest_line_cm-1": 222, "its_intensity_km_per_mol": 1182, "total_intensity_km_per_mol": 13298, "highest_polar_longitudinal_frequency_cm-1": 783, "lines": [{"frequency_cm-1": 70, "symmetry": "A", "relative_intensity": null, "raman_active": true, "kinetic_energy": "La 69%, O 28%"}, {"frequency_cm-1": 73, "symmetry": "A", "relative_intensity": null, "raman_active": true, "kinetic_energy": "La 86%"}, {"frequency_cm-1": 75, "symmetry": "B2 (∥ b)", "relative_intensity": 0, "raman_active": true, "kinetic_energy": "La 89%"}, {"frequency_cm-1": 75, "symmetry": "B3 (∥ a)", "relative_intensity": 0, "raman_active": true, "kinetic_energy": "La 93%"}, {"frequency_cm-1": 78, "symmetry": "B3 (∥ a)", "relative_intensity": 0, "raman_active": true, "kinetic_energy": "La 92%"}, {"frequency_cm-1": 79, "symmetry": "A", "relative_intensity": null, "raman_active": true, "kinetic_energy": "La 82%"}, {"frequency_cm-1": 80, "symmetry": "B1 (∥ c)", "relative_intensity": 2, "raman_active": true, "kinetic_energy": "La 88%"}, {"frequency_cm-1": 87, "symmetry": "B1 (∥ c)", "relative_intensity": 3, "raman_active": true, "kinetic_energy": "La 71%, Mo 18%"}, {"frequency_cm-1": 87, "symmetry": "A", "relative_intensity": null, "raman_active": true, "kinetic_energy": "La 94%"}, {"frequency_cm-1": 88, "symmetry": "B2 (∥ b)", "relative_intensity": 0, "raman_active": true, "kinetic_energy": "La 85%"}, {"frequency_cm-1": 89, "symmetry": "A", "relative_intensity": null, "raman_active": true, "kinetic_energy": "La 83%"}, {"frequency_cm-1": 90, "symmetry": "B1 (∥ c)", "relative_intensity": 0, "raman_active": true, "kinetic_energy": "La 83%"}, {"frequency_cm-1": 93, "symmetry": "B3 (∥ a)", "relative_intensity": 0, "raman_active": true, "kinetic_energy": "La 94%"}, {"frequency_cm-1": 93, "symmetry": "A", "relative_intensity": null, "raman_active": true, "kinetic_energy": "La 91%"}, {"frequency_cm-1": 103, "symmetry": "B1 (∥ c)", "relative_intensity": 0, "raman_active": true, "kinetic_energy": "La 90%"}, {"frequency_cm-1": 103, "symmetry": "B3 (∥ a)", "relative_intensity": 4, "raman_active": true, "kinetic_energy": "La 64%, O 32%"}, {"frequency_cm-1": 108, "symmetry": "B2 (∥ b)", "relative_intensity": 0, "raman_active": true, "kinetic_energy": "La 83%"}, {"frequency_cm-1": 110, "symmetry": "B1 (∥ c)", "relative_intensity": 0, "raman_active": true, "kinetic_energy": "O 41%, Mo 30%, La 29%"}, {"frequency_cm-1": 116, "symmetry": "A", "relative_intensity": null, "raman_active": true, "kinetic_energy": "La 69%, Mo 24%"}, {"frequency_cm-1": 118, "symmetry": "B3 (∥ a)", "relative_intensity": 36, "raman_active": true, "kinetic_energy": "La 73%, O 26%"}, {"frequency_cm-1": 118, "symmetry": "B2 (∥ b)", "relative_intensity": 0, "raman_active": true, "kinetic_energy": "La 85%"}, {"frequency_cm-1": 131, "symmetry": "A", "relative_intensity": null, "raman_active": true, "kinetic_energy": "La 41%, Mo 38%, O 20%"}, {"frequency_cm-1": 132, "symmetry": "B3 (∥ a)", "relative_intensity": 0, "raman_active": true, "kinetic_energy": "La 75%"}, {"frequency_cm-1": 133, "symmetry": "B2 (∥ b)", "relative_intensity": 0, "raman_active": true, "kinetic_energy": "O 47%, La 34%, Mo 19%"}, {"frequency_cm-1": 133, "symmetry": "B1 (∥ c)", "relative_intensity": 8, "raman_active": true, "kinetic_energy": "La 74%, O 21%"}, {"frequency_cm-1": 135, "symmetry": "A", "relative_intensity": null, "raman_active": true, "kinetic_energy": "La 39%, Mo 37%, O 24%"}, {"frequency_cm-1": 137, "symmetry": "A", "relative_intensity": null, "raman_active": true, "kinetic_energy": "La 81%"}, {"frequency_cm-1": 138, "symmetry": "B3 (∥ a)", "relative_intensity": 31, "raman_active": true, "kinetic_energy": "La 55%, O 27%, Mo 18%"}, {"frequency_cm-1": 141, "symmetry": "B2 (∥ b)", "relative_intensity": 6, "raman_active": true, "kinetic_energy": "O 48%, Mo 27%, La 24%"}, {"frequency_cm-1": 141, "symmetry": "B2 (∥ b)", "relative_intensity": 2, "raman_active": true, "kinetic_energy": "La 62%, Mo 22%, O 15%"}, {"frequency_cm-1": 148, "symmetry": "A", "relative_intensity": null, "raman_active": true, "kinetic_energy": "La 58%, O 35%"}, {"frequency_cm-1": 148, "symmetry": "B2 (∥ b)", "relative_intensity": 2, "raman_active": true, "kinetic_energy": "La 43%, Mo 34%, O 22%"}, {"frequency_cm-1": 151, "symmetry": "B1 (∥ c)", "relative_intensity": 29, "raman_active": true, "kinetic_energy": "O 52%, La 44%"}, {"frequency_cm-1": 156, "symmetry": "B3 (∥ a)", "relative_intensity": 7, "raman_active": true, "kinetic_energy": "La 74%, O 22%"}, {"frequency_cm-1": 159, "symmetry": "A", "relative_intensity": null, "raman_active": true, "kinetic_energy": "La 45%, O 43%"}, {"frequency_cm-1": 165, "symmetry": "B3 (∥ a)", "relative_intensity": 0, "raman_active": true, "kinetic_energy": "La 53%, O 27%, Mo 20%"}, {"frequency_cm-1": 166, "symmetry": "B1 (∥ c)", "relative_intensity": 7, "raman_active": true, "kinetic_energy": "La 86%"}, {"frequency_cm-1": 167, "symmetry": "B2 (∥ b)", "relative_intensity": 0, "raman_active": true, "kinetic_energy": "La 91%"}, {"frequency_cm-1": 182, "symmetry": "B3 (∥ a)", "relative_intensity": 10, "raman_active": true, "kinetic_energy": "O 46%, Mo 36%, La 19%"}, {"frequency_cm-1": 184, "symmetry": "B2 (∥ b)", "relative_intensity": 0, "raman_active": true, "kinetic_energy": "La 78%, O 20%"}, {"frequency_cm-1": 186, "symmetry": "B2 (∥ b)", "relative_intensity": 0, "raman_active": true, "kinetic_energy": "La 80%, O 16%"}, {"frequency_cm-1": 188, "symmetry": "B3 (∥ a)", "relative_intensity": 1, "raman_active": true, "kinetic_energy": "La 91%"}, {"frequency_cm-1": 189, "symmetry": "B1 (∥ c)", "relative_intensity": 36, "raman_active": true, "kinetic_energy": "O 56%, La 29%, Mo 15%"}, {"frequency_cm-1": 196, "symmetry": "A", "relative_intensity": null, "raman_active": true, "kinetic_energy": "O 62%, Mo 29%"}, {"frequency_cm-1": 212, "symmetry": "B1 (∥ c)", "relative_intensity": 1, "raman_active": true, "kinetic_energy": "La 48%, O 44%"}, {"frequency_cm-1": 214, "symmetry": "B2 (∥ b)", "relative_intensity": 7, "raman_active": true, "kinetic_energy": "O 54%, Mo 32%"}, {"frequency_cm-1": 219, "symmetry": "A", "relative_intensity": null, "raman_active": true, "kinetic_energy": "O 84%"}, {"frequency_cm-1": 222, "symmetry": "B2 (∥ b)", "relative_intensity": 100, "raman_active": true, "kinetic_energy": "O 82%"}, {"frequency_cm-1": 224, "symmetry": "A", "relative_intensity": null, "raman_active": true, "kinetic_energy": "O 94%"}, {"frequency_cm-1": 227, "symmetry": "B2 (∥ b)", "relative_intensity": 0, "raman_active": true, "kinetic_energy": "O 91%"}, {"frequency_cm-1": 228, "symmetry": "B1 (∥ c)", "relative_intensity": 0, "raman_active": true, "kinetic_energy": "La 67%, O 28%"}, {"frequency_cm-1": 232, "symmetry": "B1 (∥ c)", "relative_intensity": 10, "raman_active": true, "kinetic_energy": "La 51%, O 39%"}, {"frequency_cm-1": 233, "symmetry": "B3 (∥ a)", "relative_intensity": 15, "raman_active": true, "kinetic_energy": "O 61%, Mo 28%"}, {"frequency_cm-1": 237, "symmetry": "A", "relative_intensity": null, "raman_active": true, "kinetic_energy": "O 88%"}, {"frequency_cm-1": 239, "symmetry": "B2 (∥ b)", "relative_intensity": 5, "raman_active": true, "kinetic_energy": "O 94%"}, {"frequency_cm-1": 251, "symmetry": "B1 (∥ c)", "relative_intensity": 5, "raman_active": true, "kinetic_energy": "Mo 49%, O 43%"}, {"frequency_cm-1": 252, "symmetry": "B2 (∥ b)", "relative_intensity": 70, "raman_active": true, "kinetic_energy": "O 83%"}, {"frequency_cm-1": 255, "symmetry": "B3 (∥ a)", "relative_intensity": 3, "raman_active": true, "kinetic_energy": "O 69%, Mo 27%"}, {"frequency_cm-1": 257, "symmetry": "A", "relative_intensity": null, "raman_active": true, "kinetic_energy": "O 94%"}, {"frequency_cm-1": 260, "symmetry": "B2 (∥ b)", "relative_intensity": 0, "raman_active": true, "kinetic_energy": "O 94%"}, {"frequency_cm-1": 267, "symmetry": "A", "relative_intensity": null, "raman_active": true, "kinetic_energy": "O 85%"}, {"frequency_cm-1": 268, "symmetry": "B1 (∥ c)", "relative_intensity": 49, "raman_active": true, "kinetic_energy": "O 91%"}, {"frequency_cm-1": 269, "symmetry": "B3 (∥ a)", "relative_intensity": 1, "raman_active": true, "kinetic_energy": "O 77%, Mo 20%"}, {"frequency_cm-1": 272, "symmetry": "B1 (∥ c)", "relative_intensity": 5, "raman_active": true, "kinetic_energy": "O 93%"}, {"frequency_cm-1": 274, "symmetry": "A", "relative_intensity": null, "raman_active": true, "kinetic_energy": "O 56%, Mo 38%"}, {"frequency_cm-1": 277, "symmetry": "B1 (∥ c)", "relative_intensity": 53, "raman_active": true, "kinetic_energy": "O 81%"}, {"frequency_cm-1": 282, "symmetry": "B3 (∥ a)", "relative_intensity": 0, "raman_active": true, "kinetic_energy": "O 98%"}, {"frequency_cm-1": 294, "symmetry": "B3 (∥ a)", "relative_intensity": 1, "raman_active": true, "kinetic_energy": "O 89%"}, {"frequency_cm-1": 294, "symmetry": "B2 (∥ b)", "relative_intensity": 0, "raman_active": true, "kinetic_energy": "O 65%, Mo 31%"}, {"frequency_cm-1": 300, "symmetry": "B2 (∥ b)", "relative_intensity": 3, "raman_active": true, "kinetic_energy": "O 89%"}, {"frequency_cm-1": 301, "symmetry": "A", "relative_intensity": null, "raman_active": true, "kinetic_energy": "O 76%, Mo 19%"}, {"frequency_cm-1": 306, "symmetry": "B3 (∥ a)", "relative_intensity": 1, "raman_active": true, "kinetic_energy": "O 96%"}, {"frequency_cm-1": 308, "symmetry": "B1 (∥ c)", "relative_intensity": 13, "raman_active": true, "kinetic_energy": "O 92%"}, {"frequency_cm-1": 315, "symmetry": "B1 (∥ c)", "relative_intensity": 0, "raman_active": true, "kinetic_energy": "O 95%"}, {"frequency_cm-1": 316, "symmetry": "B3 (∥ a)", "relative_intensity": 9, "raman_active": true, "kinetic_energy": "O 96%"}, {"frequency_cm-1": 319, "symmetry": "B1 (∥ c)", "relative_intensity": 27, "raman_active": true, "kinetic_energy": "O 96%"}, {"frequency_cm-1": 324, "symmetry": "B2 (∥ b)", "relative_intensity": 2, "raman_active": true, "kinetic_energy": "O 74%, Mo 19%"}, {"frequency_cm-1": 328, "symmetry": "B3 (∥ a)", "relative_intensity": 26, "raman_active": true, "kinetic_energy": "O 86%"}, {"frequency_cm-1": 329, "symmetry": "A", "relative_intensity": null, "raman_active": true, "kinetic_energy": "O 94%"}, {"frequency_cm-1": 331, "symmetry": "B2 (∥ b)", "relative_intensity": 64, "raman_active": true, "kinetic_energy": "O 90%"}, {"frequency_cm-1": 335, "symmetry": "A", "relative_intensity": null, "raman_active": true, "kinetic_energy": "O 95%"}, {"frequency_cm-1": 336, "symmetry": "B3 (∥ a)", "relative_intensity": 52, "raman_active": true, "kinetic_energy": "O 95%"}, {"frequency_cm-1": 345, "symmetry": "A", "relative_intensity": null, "raman_active": true, "kinetic_energy": "O 93%"}, {"frequency_cm-1": 349, "symmetry": "B1 (∥ c)", "relative_intensity": 8, "raman_active": true, "kinetic_energy": "O 79%, Mo 16%"}, {"frequency_cm-1": 354, "symmetry": "B3 (∥ a)", "relative_intensity": 0, "raman_active": true, "kinetic_energy": "O 95%"}, {"frequency_cm-1": 356, "symmetry": "B3 (∥ a)", "relative_intensity": 86, "raman_active": true, "kinetic_energy": "O 88%"}, {"frequency_cm-1": 357, "symmetry": "B2 (∥ b)", "relative_intensity": 2, "raman_active": true, "kinetic_energy": "O 97%"}, {"frequency_cm-1": 358, "symmetry": "B1 (∥ c)", "relative_intensity": 3, "raman_active": true, "kinetic_energy": "O 82%"}, {"frequency_cm-1": 363, "symmetry": "A", "relative_intensity": null, "raman_active": true, "kinetic_energy": "O 97%"}, {"frequency_cm-1": 368, "symmetry": "B1 (∥ c)", "relative_intensity": 9, "raman_active": true, "kinetic_energy": "O 93%"}, {"frequency_cm-1": 383, "symmetry": "B1 (∥ c)", "relative_intensity": 7, "raman_active": true, "kinetic_energy": "O 87%"}, {"frequency_cm-1": 384, "symmetry": "A", "relative_intensity": null, "raman_active": true, "kinetic_energy": "O 96%"}, {"frequency_cm-1": 387, "symmetry": "B2 (∥ b)", "relative_intensity": 0, "raman_active": true, "kinetic_energy": "O 99%"}, {"frequency_cm-1": 392, "symmetry": "B2 (∥ b)", "relative_intensity": 5, "raman_active": true, "kinetic_energy": "O 99%"}, {"frequency_cm-1": 393, "symmetry": "B3 (∥ a)", "relative_intensity": 8, "raman_active": true, "kinetic_energy": "O 93%"}, {"frequency_cm-1": 394, "symmetry": "B1 (∥ c)", "relative_intensity": 6, "raman_active": true, "kinetic_energy": "O 73%, Mo 25%"}, {"frequency_cm-1": 403, "symmetry": "B3 (∥ a)", "relative_intensity": 0, "raman_active": true, "kinetic_energy": "O 83%, Mo 16%"}, {"frequency_cm-1": 409, "symmetry": "B3 (∥ a)", "relative_intensity": 6, "raman_active": true, "kinetic_energy": "O 91%"}, {"frequency_cm-1": 411, "symmetry": "A", "relative_intensity": null, "raman_active": true, "kinetic_energy": "O 98%"}, {"frequency_cm-1": 416, "symmetry": "B1 (∥ c)", "relative_intensity": 12, "raman_active": true, "kinetic_energy": "O 96%"}, {"frequency_cm-1": 420, "symmetry": "B2 (∥ b)", "relative_intensity": 19, "raman_active": true, "kinetic_energy": "O 95%", "motion": "stretches Mo–O"}, {"frequency_cm-1": 422, "symmetry": "A", "relative_intensity": null, "raman_active": true, "kinetic_energy": "O 99%", "motion": "stretches Mo–O"}, {"frequency_cm-1": 428, "symmetry": "B3 (∥ a)", "relative_intensity": 11, "raman_active": true, "kinetic_energy": "O 95%"}, {"frequency_cm-1": 438, "symmetry": "B2 (∥ b)", "relative_intensity": 4, "raman_active": true, "kinetic_energy": "O 96%"}, {"frequency_cm-1": 452, "symmetry": "B1 (∥ c)", "relative_intensity": 0, "raman_active": true, "kinetic_energy": "O 88%"}, {"frequency_cm-1": 454, "symmetry": "A", "relative_intensity": null, "raman_active": true, "kinetic_energy": "O 95%"}, {"frequency_cm-1": 463, "symmetry": "B1 (∥ c)", "relative_intensity": 0, "raman_active": true, "kinetic_energy": "O 99%"}, {"frequency_cm-1": 471, "symmetry": "B3 (∥ a)", "relative_intensity": 0, "raman_active": true, "kinetic_energy": "O 97%"}, {"frequency_cm-1": 489, "symmetry": "B3 (∥ a)", "relative_intensity": 2, "raman_active": true, "kinetic_energy": "O 95%", "motion": "stretches Mo–O"}, {"frequency_cm-1": 499, "symmetry": "B2 (∥ b)", "relative_intensity": 8, "raman_active": true, "kinetic_energy": "O 98%"}, {"frequency_cm-1": 501, "symmetry": "A", "relative_intensity": null, "raman_active": true, "kinetic_energy": "O 92%", "motion": "stretches Mo–O"}, {"frequency_cm-1": 504, "symmetry": "B1 (∥ c)", "relative_intensity": 8, "raman_active": true, "kinetic_energy": "O 93%"}, {"frequency_cm-1": 512, "symmetry": "A", "relative_intensity": null, "raman_active": true, "kinetic_energy": "O 96%"}, {"frequency_cm-1": 521, "symmetry": "B3 (∥ a)", "relative_intensity": 42, "raman_active": true, "kinetic_energy": "O 92%", "motion": "stretches Mo–O"}, {"frequency_cm-1": 521, "symmetry": "B2 (∥ b)", "relative_intensity": 6, "raman_active": true, "kinetic_energy": "O 92%"}, {"frequency_cm-1": 534, "symmetry": "B2 (∥ b)", "relative_intensity": 12, "raman_active": true, "kinetic_energy": "O 88%", "motion": "stretches Mo–O"}, {"frequency_cm-1": 537, "symmetry": "B1 (∥ c)", "relative_intensity": 63, "raman_active": true, "kinetic_energy": "O 94%", "motion": "stretches Mo–O"}, {"frequency_cm-1": 549, "symmetry": "A", "relative_intensity": null, "raman_active": true, "kinetic_energy": "O 94%", "motion": "stretches Mo–O"}, {"frequency_cm-1": 558, "symmetry": "B2 (∥ b)", "relative_intensity": 46, "raman_active": true, "kinetic_energy": "O 97%", "motion": "stretches Mo–O"}, {"frequency_cm-1": 558, "symmetry": "A", "relative_intensity": null, "raman_active": true, "kinetic_energy": "O 94%", "motion": "stretches Mo–O"}, {"frequency_cm-1": 598, "symmetry": "B3 (∥ a)", "relative_intensity": 0, "raman_active": true, "kinetic_energy": "O 94%", "motion": "stretches Mo–O"}, {"frequency_cm-1": 599, "symmetry": "B1 (∥ c)", "relative_intensity": 1, "raman_active": true, "kinetic_energy": "O 93%", "motion": "stretches Mo–O"}, {"frequency_cm-1": 602, "symmetry": "B2 (∥ b)", "relative_intensity": 0, "raman_active": true, "kinetic_energy": "O 94%", "motion": "stretches Mo–O"}, {"frequency_cm-1": 641, "symmetry": "B1 (∥ c)", "relative_intensity": 27, "raman_active": true, "kinetic_energy": "O 90%", "motion": "stretches Mo–O"}, {"frequency_cm-1": 692, "symmetry": "B3 (∥ a)", "relative_intensity": 6, "raman_active": true, "kinetic_energy": "O 83%, Mo 15%", "motion": "stretches Mo–O"}, {"frequency_cm-1": 721, "symmetry": "A", "relative_intensity": null, "raman_active": true, "kinetic_energy": "O 99%", "motion": "stretches Mo–O"}, {"frequency_cm-1": 731, "symmetry": "B2 (∥ b)", "relative_intensity": 0, "raman_active": true, "kinetic_energy": "O 98%", "motion": "stretches Mo–O"}, {"frequency_cm-1": 779, "symmetry": "B3 (∥ a)", "relative_intensity": 2, "raman_active": true, "kinetic_energy": "O 99%", "motion": "stretches Mo–O"}, {"frequency_cm-1": 780, "symmetry": "B1 (∥ c)", "relative_intensity": 2, "raman_active": true, "kinetic_energy": "O 99%", "motion": "stretches Mo–O"}]}, "ground_state": {"method": "r²SCAN+U", "program": "dft", "energy_above_hull_meV_per_atom": 0, "magnetic_order": "antiferromagnetic"}, "notes_on_the_results": {"notes": ["The second strongest line, at 356 cm⁻¹, is 86% as strong as the strongest, so a small error could make them change places.", "The Born charges, as means over directions and each element's atoms, are 4.25 for La, 6.33 for Mo and −2.73 for O. A line's dipole needn't follow from the mean Born charges, since their principal values run from −5.06 to −1.35 for O."]}, "run_times": {"this_property": ["r²SCAN+U finite-difference Γ-point phonons with their ground state (44 atoms, 24 k-points, spin-polarised): 3.4 h on 16 vCPUs (AMD EPYC).", "r²SCAN+U single point with Berry-phase polarisation, 67 runs (44 atoms, 48 k-points, spin-polarised): 6.2 to 12 min each on 16 vCPUs, summing to 10 h.", "HSE06 single point (44 atoms, 8 k-points, spin-polarised): 15 min on 16 vCPUs (AMD EPYC).", "HSE06 DFPT permittivity and Born charges with their ground state (44 atoms, 8 k-points, spin-polarised): 72 min on 32 vCPUs (AMD EPYC).", "Together these used 258 vCPU-hours."]}}